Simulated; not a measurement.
{"material": "amorphous SiO₂/largely crystalline HfO₂ with an oxide layer of 75% Zr and 25% Ta", "family": "dipole layers between amorphous silica and largely crystalline hafnia", "design": {"dopant": "Zr", "codopant": "Ta", "share": 25}, "added_cations_1e14_per_cm2": {"Ta": 1.81, "Zr": 5.44}, "method": "Learned potentials made this structure. NEP89 quenched the two films, and PET-MAD relaxed them, and then, with every mass set to 25 u, melted the middle of the stack at 5000 K, held it at 3200 K for 4.5 ps, cooled it to 1400 K in 9 ps and then to 100 K, and relaxed it. r²SCAN at 500 eV (PAW, Γ point, dipole correction) then relaxed it for up to 12 steps, towards 0.12 eV/Å. Atoms tagged 0 stayed where the potentials put them, and those tagged 2 moved as one body. The undoped stacks' and crystalline oxides' values were calculated beforehand in the DFT code, with the same PAW files. A threshold shift is the vacuum step of a blank, which is the same stack with a layer of HfO₂, less this stack's.", "check_against_measurements": "This method missed its check: for six elements, differences between mean shifts were 0.32 V off, where 0.25 was allowed and predicting no change gives 0.44. That supports a large change's direction, and not its size. The other quantities are unchecked. No measured shift was compared for Zr.", "limits": "There is no silicon channel, gate metal or fixed charge, and the layer was put at the interface by hand. The potentials have no explicit long-range electrostatics. PET-MAD's energies favour large dipoles more than r²SCAN's do, so it probably exaggerates differences between layers. The slab's free faces can set its gap. The melt's height is fixed by an assumed volume for each oxide, which the added thickness mostly repeats.", "note": "This is one small glass. Its step scatters from glass to glass by 0.6 to 1.2 V, depending on the layer, so only the mean of many is a prediction. A state's shares are as the DFT code divides it among the atoms, and another division would give other shares.", "zero_of_the_shifts": "The blank only adds HfO₂ to HfO₂, which should shift nothing, yet its vacuum step lies 0.26 ± 0.05 V from that of the stack with no layer, for an unknown cause. So the zero of these shifts is unsure by about that much, and those from the blank were mostly more negative than the measured ones. This layer's mean shift is negative from the blank and positive from the stack with no layer, so the calculation doesn't show which way it moves a threshold.", "threshold_shift_of_all_cells_V": {"mean": -0.126, "standard_error": 0.059, "cells": 127, "mean_from_the_stack_with_no_layer": 0.139}, "r2SCAN": {"vacuum_step_hafnia_less_silica_eV": -1.733, "slab_gap_eV": 4.182, "highest_filled_state_shares": {"O": 0.95, "Si": 0.0, "Hf": 0.02, "Zr": 0.02, "Ta": 0.01}, "lowest_empty_state_shares": {"O": 0.33, "Si": 0.01, "Hf": 0.06, "Zr": 0.28, "Ta": 0.31}, "threshold_shift_V": 0.31, "largest_force_left_eV_per_angstrom": 0.058, "dopants": {"Ta": {"effective_coordination_number": 4.49, "oxygen_bond_angstrom": 1.9, "share_of_its_oxygens_on_Si": 0.2, "share_of_its_oxygens_on_Hf": 0.4}, "Zr": {"effective_coordination_number": 5.1, "oxygen_bond_angstrom": 2.086, "share_of_its_oxygens_on_Si": 0.24, "share_of_its_oxygens_on_Hf": 0.6}}, "Si_O_Si_bridges": 43, "oxygens_on_one_Si": 10, "O_O_bonds": 0}, "structure_from_the_learned_potentials": {"cell_angstrom": [10.5, 10.5, 29.0], "elements": "O O Si O O O O O O Si Si O Si Si Si O O O Si O O O Si O O O Si Si O O Si O O O Si O Si O O Si O O O O O Si O Si O Si Si O O Si Si Si O O O O O Si O O O O Si Si O O O O Hf Hf O Hf O O Hf O Hf O O Hf Hf O Hf O Hf O O O O O O Hf O O O O O Hf O Hf O O Hf Hf O O Hf O O O O O O O O O Hf O O O O Hf O O Hf Hf Hf O O Hf O Hf Hf O O O O O Hf O O O O Zr O O O Zr O Ta Ta Zr O O O O O Zr Zr O O Zr O O O", "tags": "1000010001111101010001000001111010010001110111011001110010010001001010101112121211112221212222111111221111212121222121221211221211112222222211221111111111111111111111111", "positions_angstrom": [[5.383, 4.368, 9.991], [2.27, 1.735, 8.199], [4.449, 5.534, 6.001], [8.019, 7.15, 5.009], [8.524, 3.012, 6.233], [10.271, 5.32, 10.223], [5.318, 6.712, 5.261], [0.569, 9.319, 8.449], [6.514, 10.289, 7.499], [2.888, 0.806, 9.384], [2.911, 7.318, 11.536], [5.812, 8.648, 9.507], [10.341, 2.97, 14.945], [0.973, 8.206, 13.692], [6.81, 8.898, 8.317], [2.912, 9.105, 17.842], [5.598, 1.404, 5.636], [8.33, 9.047, 8.939], [6.651, 0.181, 5.901], [6.735, 7.722, 7.207], [9.37, 0.597, 7.652], [4.208, 1.367, 13.028], [8.494, 4.187, 7.346], [1.124, 5.967, 8.124], [9.398, 8.479, 6.7], [2.342, 7.92, 6.978], [1.857, 1.486, 6.611], [9.47, 3.903, 10.023], [4.254, 1.242, 10.161], [6.506, 3.191, 20.03], [6.446, 3.971, 11.171], [7.057, 4.287, 8.046], [5.801, 10.295, 11.62], [2.818, 5.676, 5.907], [5.484, 4.293, 8.391], [1.964, 2.91, 12.452], [4.62, 2.615, 6.134], [8.17, 0.663, 5.464], [8.886, 5.684, 6.93], [5.415, 8.834, 11.045], [2.58, 0.895, 16.096], [6.141, 7.67, 11.909], [1.88, 10.378, 6.379], [3.822, 8.578, 11.079], [10.246, 2.754, 10.857], [1.303, 5.395, 9.642], [4.791, 5.529, 7.597], [1.376, 2.674, 10.972], [0.748, 6.741, 14.319], [1.972, 9.331, 7.613], [1.638, 6.504, 6.658], [7.966, 4.025, 10.62], [1.781, 1.137, 10.54], [5.481, 6.44, 12.752], [9.27, 1.555, 6.329], [6.573, 7.714, 5.587], [2.298, 6.458, 10.331], [0.367, 1.914, 6.052], [4.869, 4.063, 5.402], [6.086, 2.463, 11.67], [4.868, 2.918, 7.735], [9.285, 6.987, 6.047], [3.149, 9.836, 8.605], [6.197, 5.036, 12.374], [9.59, 3.572, 8.374], [6.321, 9.27, 5.114], [5.012, 1.226, 11.607], [9.541, 9.507, 7.956], [1.68, 8.002, 12.276], [3.066, 2.214, 5.814], [1.897, 3.89, 9.95], [0.346, 6.641, 5.656], [4.748, 4.274, 19.873], [8.231, 4.482, 19.826], [4.492, 7.79, 19.434], [3.081, 0.654, 22.454], [3.046, 0.153, 20.232], [8.331, 9.746, 21.975], [4.971, 9.649, 19.841], [6.58, 7.341, 23.988], [8.192, 4.404, 16.212], [0.261, 1.568, 14.24], [6.661, 5.703, 16.734], [6.546, 1.805, 18.458], [10.081, 5.902, 22.465], [3.077, 4.528, 23.939], [8.334, 3.237, 23.562], [8.291, 6.24, 18.73], [4.832, 8.489, 23.559], [4.87, 0.573, 18.442], [1.332, 7.018, 22.173], [4.83, 1.772, 22.168], [4.832, 7.02, 22.17], [3.079, 9.778, 23.922], [6.508, 3.661, 15.294], [8.372, 9.871, 19.866], [6.583, 0.486, 20.336], [10.16, 0.409, 20.376], [7.923, 8.931, 15.226], [6.504, 1.32, 16.535], [10.08, 7.34, 23.988], [3.081, 5.901, 22.465], [1.454, 5.475, 18.241], [1.4, 4.212, 19.824], [1.224, 0.418, 18.306], [10.187, 5.639, 20.279], [6.58, 5.904, 22.462], [1.207, 5.719, 15.898], [10.085, 2.087, 23.982], [9.232, 4.026, 14.474], [8.331, 8.492, 23.56], [9.83, 5.613, 16.754], [8.336, 4.496, 21.982], [1.335, 1.772, 22.163], [1.327, 9.743, 21.975], [4.674, 5.603, 18.288], [6.583, 9.784, 23.931], [6.862, 8.628, 19.456], [4.836, 9.744, 21.976], [10.086, 4.53, 23.939], [1.231, 9.591, 19.864], [3.081, 2.084, 23.988], [1.538, 7.667, 19.608], [4.74, 3.113, 17.921], [4.827, 4.494, 21.983], [4.83, 3.237, 23.563], [3.224, 5.855, 16.254], [6.582, 4.53, 23.933], [2.962, 7.006, 18.304], [6.33, 6.886, 18.499], [10.284, 6.801, 18.516], [3.048, 5.525, 20.313], [8.33, 7.02, 22.171], [10.083, 0.652, 22.455], [6.581, 2.09, 23.984], [1.331, 8.487, 23.56], [6.581, 0.655, 22.456], [3.084, 7.338, 23.991], [10.08, 9.782, 23.93], [8.332, 1.771, 22.168], [5.675, 8.204, 17.022], [6.433, 5.695, 20.306], [1.334, 3.236, 23.561], [1.331, 4.492, 21.98], [10.366, 10.161, 16.311], [1.472, 2.891, 18.178], [1.149, 7.598, 16.968], [3.066, 1.596, 18.437], [7.907, 3.485, 18.015], [1.305, 3.724, 15.147], [1.986, 9.037, 14.711], [10.151, 1.848, 18.256], [8.355, 0.784, 18.446], [1.707, 9.714, 16.461], [6.142, 8.506, 15.272], [2.591, 2.143, 14.198], [3.154, 2.93, 20.022], [10.171, 9.126, 13.457], [9.955, 3.194, 19.748], [5.695, 6.857, 14.307], [3.881, 6.369, 12.448], [4.888, 4.567, 16.366], [9.263, 10.42, 14.618], [5.336, 10.039, 14.746], [9.691, 2.594, 16.423], [6.03, 1.658, 14.732], [4.043, 3.112, 15.094], [7.775, 1.1, 14.032], [9.815, 8.7, 19.094]]}, "structure_after_r2SCAN": {"cell_angstrom": [10.5, 10.5, 29.0], "elements": "O O Si O O O O O O Si Si O Si Si Si O O O Si O O O Si O O O Si Si O O Si O O O Si O Si O O Si O O O O O Si O Si O Si Si O O Si Si Si O O O O O Si O O O O Si Si O O O O Hf Hf O Hf O O Hf O Hf O O Hf Hf O Hf O Hf O O O O O O Hf O O O O O Hf O Hf O O Hf Hf O O Hf O O O O O O O O O Hf O O O O Hf O O Hf Hf Hf O O Hf O Hf Hf O O O O O Hf O O O O Zr O O O Zr O Ta Ta Zr O O O O O Zr Zr O O Zr O O O", "tags": "1000010001111101010001000001111010010001110111011001110010010001001010101112121211112221212222111111221111212121222121221211221211112222222211221111111111111111111111111", "positions_angstrom": [[5.38, 4.342, 9.99], [2.27, 1.735, 8.199], [4.449, 5.534, 6.001], [8.019, 7.15, 5.009], [8.524, 3.012, 6.233], [10.281, 5.286, 10.233], [5.318, 6.712, 5.261], [0.569, 9.319, 8.449], [6.514, 10.289, 7.499], [2.878, 0.795, 9.372], [2.905, 7.249, 11.5], [5.801, 8.606, 9.494], [10.168, 2.707, 14.867], [0.835, 7.952, 13.614], [6.81, 8.898, 8.317], [2.709, 8.772, 17.825], [5.598, 1.404, 5.636], [8.326, 9.049, 8.937], [6.651, 0.181, 5.901], [6.735, 7.722, 7.207], [9.37, 0.597, 7.652], [4.164, 1.254, 12.984], [8.494, 4.187, 7.346], [1.124, 5.967, 8.124], [9.398, 8.479, 6.7], [2.342, 7.92, 6.978], [1.857, 1.486, 6.611], [9.465, 3.878, 10.022], [4.237, 1.252, 10.136], [6.308, 2.828, 19.964], [6.442, 3.918, 11.16], [7.057, 4.287, 8.046], [5.78, 10.258, 11.571], [2.818, 5.676, 5.907], [5.484, 4.293, 8.391], [1.901, 2.806, 12.458], [4.62, 2.615, 6.134], [8.17, 0.663, 5.464], [8.886, 5.684, 6.93], [5.393, 8.787, 11.029], [2.423, 0.587, 16.072], [6.12, 7.63, 11.904], [1.88, 10.378, 6.379], [3.798, 8.536, 11.087], [10.222, 2.706, 10.84], [1.304, 5.354, 9.626], [4.791, 5.529, 7.597], [1.345, 2.62, 10.958], [0.613, 6.467, 14.196], [1.972, 9.331, 7.613], [1.638, 6.504, 6.658], [7.961, 3.976, 10.613], [1.758, 1.086, 10.521], [5.468, 6.373, 12.711], [9.27, 1.555, 6.329], [6.573, 7.714, 5.587], [2.344, 6.399, 10.268], [0.367, 1.914, 6.052], [4.869, 4.063, 5.402], [6.06, 2.418, 11.664], [4.868, 2.918, 7.735], [9.285, 6.987, 6.047], [3.149, 9.836, 8.605], [6.216, 4.987, 12.357], [9.59, 3.572, 8.374], [6.321, 9.27, 5.114], [4.989, 1.184, 11.572], [9.541, 9.507, 7.956], [1.63, 7.848, 12.234], [3.066, 2.214, 5.814], [1.884, 3.843, 9.957], [0.346, 6.641, 5.656], [4.543, 3.913, 19.802], [8.028, 4.114, 19.746], [4.287, 7.434, 19.388], [2.869, 0.247, 22.382], [2.843, -0.211, 20.174], [8.118, 9.339, 21.903], [4.763, 9.297, 19.765], [6.367, 6.934, 23.916], [8.001, 4.106, 16.135], [0.133, 1.321, 14.155], [6.465, 5.407, 16.685], [6.343, 1.461, 18.387], [9.868, 5.495, 22.393], [2.864, 4.121, 23.866], [8.122, 2.83, 23.489], [8.088, 5.894, 18.698], [4.62, 8.082, 23.487], [4.67, 0.233, 18.368], [1.12, 6.611, 22.1], [4.617, 1.366, 22.096], [4.619, 6.613, 22.098], [2.866, 9.371, 23.85], [6.308, 3.397, 15.202], [8.164, 9.522, 19.79], [6.373, 0.125, 20.264], [9.954, 0.037, 20.308], [7.807, 8.739, 15.24], [6.332, 1.049, 16.458], [9.867, 6.933, 23.916], [2.869, 5.494, 22.393], [1.234, 5.131, 18.146], [1.18, 3.858, 19.736], [1.032, 0.07, 18.25], [9.988, 5.258, 20.202], [6.368, 5.497, 22.39], [1.01, 5.469, 15.813], [9.872, 1.68, 23.909], [9.055, 3.755, 14.393], [8.119, 8.085, 23.488], [9.617, 5.344, 16.658], [8.124, 4.089, 21.91], [1.123, 1.365, 22.091], [1.114, 9.337, 21.902], [4.47, 5.266, 18.232], [6.371, 9.377, 23.859], [6.657, 8.262, 19.454], [4.624, 9.338, 21.904], [9.873, 4.123, 23.867], [1.028, 9.229, 19.796], [2.868, 1.677, 23.916], [1.31, 7.304, 19.552], [4.546, 2.785, 17.882], [4.614, 4.087, 21.91], [4.618, 2.83, 23.491], [3.031, 5.588, 16.205], [6.369, 4.124, 23.861], [2.757, 6.658, 18.264], [6.131, 6.552, 18.464], [10.066, 6.464, 18.448], [2.833, 5.164, 20.231], [8.117, 6.614, 22.098], [9.87, 0.246, 22.383], [6.368, 1.683, 23.912], [1.119, 8.081, 23.487], [6.368, 0.248, 22.384], [2.871, 6.931, 23.919], [9.868, 9.375, 23.858], [8.12, 1.365, 22.096], [5.549, 7.96, 17.03], [6.218, 5.322, 20.24], [1.121, 2.83, 23.489], [1.119, 4.085, 21.908], [10.203, 9.948, 16.243], [1.26, 2.536, 18.116], [0.929, 7.306, 16.9], [2.874, 1.258, 18.376], [7.701, 3.162, 17.928], [1.119, 3.462, 15.111], [1.809, 8.762, 14.677], [9.948, 1.488, 18.149], [8.153, 0.445, 18.378], [1.523, 9.416, 16.429], [6.022, 8.324, 15.29], [2.429, 1.904, 14.163], [2.944, 2.576, 19.962], [10.015, 8.848, 13.381], [9.736, 2.824, 19.646], [5.636, 6.718, 14.284], [3.878, 6.286, 12.388], [4.691, 4.278, 16.333], [9.126, 10.172, 14.527], [5.178, 9.805, 14.684], [9.499, 2.302, 16.329], [5.894, 1.404, 14.64], [3.832, 2.83, 15.119], [7.65, 0.872, 13.952], [9.605, 8.361, 19.003]]}, "run_times": ["melt and quench of 2 cells with the learned potential PET-MAD, 64 runs (169 atoms): 3,575 to 5,745 s each on 4 vCPUs (AMD EPYC).", "r²SCAN relaxation, 128 runs (169 atoms): 101 to 1,097 s each on 16 vCPUs (AMD EPYC, Intel Xeon).", "HSE06 single point, 4 runs (169 atoms): 649 to 826 s each on 16 vCPUs (AMD EPYC, Intel Xeon)."]}